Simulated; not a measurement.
{"formula": "VCrB4", "space_group": "P6/mmm", "property": "plasma frequency and Fermi velocity", "method": {"name": "r²SCAN", "program": "The DFT code and BoltzTraP2 26.3.1", "known_error": "In our tests on 28 metals, its plasma frequencies missed the measured ones by 13% in the median and were mostly too high, most of all in the magnets Fe and FeSn, at 1.7 and 2.6 times the measured."}, "notes": ["BoltzTraP2 interpolated the bands from 208 irreducible k-points. The sums over the Fermi surface are at 300 K, without spin–orbit coupling. The plasma frequency is Drude's, unscreened. All electrons are taken to have one mean free path λ, which isn't calculated. Correlations that make electrons heavier are left out.", "These are the figures of the magnetic order that is given, and can change much with that order.", "The remaining notes are on the crystal's structure and ground state.", "r²SCAN can give a metal moments that are too large, or that the real one lacks, and can choose the wrong order."], "values": {"plasma_frequency_eV": 3.51, "rms_fermi_velocity_1e5_m_per_s": 3.39, "resistivity_times_mean_free_path_1e-16_ohm_m2": 15.0, "lowest_plasma_frequency_eV": 3.15, "highest_plasma_frequency_eV": 3.68, "resistivity_times_mean_free_path_along_best_axis_1e-16_ohm_m2": 13.8, "resistivity_times_mean_free_path_along_worst_axis_1e-16_ohm_m2": 18.3}, "structure": {"cell": {"a": 2.981, "c": 6.129}, "sites": [["V", "1a", 0, 0, 0], ["Cr", "1b", 0, 0, 0.5], ["B", "4h", "1/3", "2/3", 0.2496]], "relaxed_in": "r²SCAN", "starting_structure": "a calculated one from the Materials Project"}, "ground_state": {"method": "r²SCAN", "program": "dft", "energy_above_hull_meV_per_atom": 0, "magnetic_order": "antiferromagnetic"}, "notes_on_the_results": {"notes": ["The plasma frequency is 3.68 eV in the ab plane and 3.15 along c, with a root mean square of 3.51. On their own k-mesh, these sums have 0.32 states per eV and atom at the Fermi level.", "The resistivity times λ is 13.8 × 10⁻¹⁶ Ω m² in the ab plane and 18.3 along c, with a harmonic mean of 15.0."]}, "run_times": {"this_property": ["r²SCAN single point with band energies, 3 runs (12 atoms, 1,156 k-points, spin-polarised): from 13 s (bands at 90 k-points) to 16 s (bands at 320 k-points) on 16 vCPUs (AMD EPYC), summing to 45 s.", "BoltzTraP2, band interpolation and Boltzmann transport, 2 runs (12 atoms, 14 bands): 11 s (90 irreducible k-points) and 12 s (208 irreducible k-points) on 4 vCPUs (Intel Xeon).", "Together these used 14 vCPU-minutes."]}}